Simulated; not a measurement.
{"what": "The passage of one Ir atom through monolayer 1H-WSe₂ with a vacancy of one W and three of its Se neighbours (cut from the upper face).", "series": ["Metals through monolayer 1H-WSe₂ with a vacancy of one W and three of its Se neighbours (cut from the upper face) (the metal changes)", "Ir through openings in monolayer 1H-WSe₂ (the opening changes)"], "method": "Plane-wave PAW DFT in our DFT code, with a smooth cutoff about 570 eV, Gaussian smearing of 0.01 eV, a dipole correction and a search for lower electronic states at each minimum and top. Structures, and every value that names no other method, are from r²SCAN+rVV10 on Γ alone, at its own lattice constant. The values of HSE06+rVV10, rev-vdW-DF2, RPBE are single points at those structures, and not their own minima or saddles. HSE06's rVV10 has our DFT code's own fitted damping. RPBE has no dispersion. VASP 6.6.1 repeated r²SCAN+rVV10's single points with its own PAW datasets, at 600 eV. Each value under energies includes the change that r²SCAN+rVV10 gave on a Γ-centred 3×3 k-mesh. The periodic cell is neutral, with one guest, and the sheet free-standing, with no substrate, metal film or field. Energies are static, with no zero-point or thermal terms, and with collinear spin and no spin–orbit coupling.", "search": "The learned potential PET-MAD-S 1.6 proposed the structures: it dropped the atom on up to ten spots of each face (or of one, where they're alike) and put it at 16 random places in the sheet, all within 2.5 Å of the defect's middle. The minima and tops given here were then relaxed in r²SCAN+rVV10, with every atom free and the cell fixed, the tops by a climbing elastic band. The atom was also dropped into the widest channel in r²SCAN+rVV10 itself. The path is the lowest over all those hops, which may be joined through copies by symmetry. Hops that looked far lower than the highest weren't climbed. No path was tried on which the atom stays behind in place of one of the sheet's, so a lower route may exist. The landings and the path were chosen on the coarser k-mesh. In choosing the deepest minimum, one more within 0.15 eV of the lowest was also compared on the finer one.", "lab_check": "The barriers are unchecked, as we found no measured one for a metal's passage through a known opening. Against related measurements, mostly on supported sheets or bulk crystals, r²SCAN+rVV10 missed two of our marks. Taking a top under the free atom's energy plus 0.3 eV as passable, it gave 4 of 5 reported outcomes (3 of them inferred with DFT's help), but not the only one that was blocked, Au at bilayer silica. For K on graphene it gave a binding 46% (0.46 eV) stronger, and a height just over 7% lower, than those on graphite, against marks of 25% and 7%. It met our marks on 6 bond lengths in graphene's holes (1.2% off on average; 4 are EXAFS fits of N-doped carbon powders) and on adatoms' sites and magnetism (5 of 6 right, but not Co's site).", "known_errors": "The search can miss a lower path or minimum. A second one, with other random starts and twice the effort, moved 5 of 58 random cases' barriers by over 0.1 eV: one down by 0.4 eV (53%), and four up by 8 to 14%. Another learned potential led DFT to a barrier over 0.1 eV lower in 2 of 27 (by 4 to 5%), and to such a deeper minimum in 1 of 28 (by 7% of its binding). Cells about twice as large moved 10 barriers by 0.05 eV on average (1.5% of their mean, but 45% of the smallest), and their binding energies by up to 7%, though the cases that depend most on the k-mesh weren't among them. In 4 cases VASP, on the same structures, differed by up to 0.02 eV in the barrier (at most 8%) and up to 0.13 eV in the binding energy (29% of that one).", "definitions": "A minimum counts if the guest has pulled none of the sheet's atoms from its place and lies within 3.3 Å of the defect's axis, or else only where no other was found. A landing is the lowest such one that an atom dropped from that side relaxed into, which can lie within the sheet, or at which the proposed paths stopped at over 2.2 Å from the middle on that side, if the way from there has the same top. A barrier is the path's top over that landing, so it leaves out the energy to get away again afterwards. The binding energy is the free atom's and the empty sheet's, less that of the deepest minimum that counts, which needn't lie on the path. A height is over the sheet's middle plane, as that lies about the atom. The solid metal is fcc Ir.", "empty_sheet": {"cell": "W26Se51", "unstrained_lattice_constant_A": 3.299, "faces_are_alike": false, "widest_straight_channel_radius_to_the_nuclei_A": 1.76, "cell_moment_muB": {"r²SCAN+rVV10": 0.0, "HSE06+rVV10": 0.0, "rev-vdW-DF2": 0.0, "RPBE": 0.0, "r²SCAN+rVV10 in VASP": 0.0}, "highest_filled_and_lowest_empty_level_from_the_upper_vacuum_eV": {"r²SCAN+rVV10": [-5.17, -4.31], "HSE06+rVV10": [-5.39, -4.2]}, "about": "This is the lowest form that was found from starts near the plain cut. One whose atoms have hopped to other sites could be lower.", "largest_move_as_the_opening_relaxed_A": 2.64, "rebuilt": "Its lowest form that was found, which is used here, has moved one Se from a height of -1.7 to 0.9 Å."}, "free_atom_moment_muB": {"r²SCAN+rVV10": 3.0, "HSE06+rVV10": 3.0, "rev-vdW-DF2": 3.0, "RPBE": 3.0, "r²SCAN+rVV10 in VASP": 3.0}, "outcome": "A negative barrier means that those single points put the top's structure under the landing's, so that they show no barrier at that structure. In r²SCAN+rVV10 the opening holds the atom 5.3 eV more tightly than the perfect sheet does, so getting away costs more than passing.", "energies": {"barrier_from_above_eV": {"r²SCAN+rVV10": 0.12, "HSE06+rVV10": 0.23, "rev-vdW-DF2": 0.0, "RPBE": -0.05, "r²SCAN+rVV10 in VASP": 0.12}, "barrier_from_below_eV": {"r²SCAN+rVV10": 0.11, "HSE06+rVV10": 0.12, "rev-vdW-DF2": 0.08, "RPBE": 0.06, "r²SCAN+rVV10 in VASP": 0.12}, "binding_energy_eV": {"r²SCAN+rVV10": 7.82, "HSE06+rVV10": 7.79, "rev-vdW-DF2": 8.0, "RPBE": 6.99, "r²SCAN+rVV10 in VASP": 7.76}, "top_over_the_free_atom_eV": {"r²SCAN+rVV10": -7.7, "HSE06+rVV10": -7.56, "rev-vdW-DF2": -7.99, "RPBE": -7.03, "r²SCAN+rVV10 in VASP": -7.64}, "deepest_minimum_over_the_solid_metal_eV": {"r²SCAN+rVV10": -0.24}, "top_over_the_solid_metal_eV": {"r²SCAN+rVV10": -0.12}, "deepest_minimum_over_an_adatom_on_the_perfect_sheet_eV": {"r²SCAN+rVV10": -5.27, "HSE06+rVV10": -5.28, "rev-vdW-DF2": -5.17, "RPBE": -5.14, "r²SCAN+rVV10 in VASP": -5.25}, "top_over_an_adatom_on_the_perfect_sheet_eV": {"r²SCAN+rVV10": -5.15, "HSE06+rVV10": -5.06, "rev-vdW-DF2": -5.16, "RPBE": -5.19, "r²SCAN+rVV10 in VASP": -5.13}}, "agreement": {"barrier_from_above": "The 4 functionals span 0.28 eV (233% of r²SCAN+rVV10's value), and differ in sign.", "binding_energy": "The 4 functionals span 1.01 eV (13% of r²SCAN+rVV10's value), and agree on the sign.", "top_over_the_free_atom": "The 4 functionals span 0.96 eV (12% of r²SCAN+rVV10's value), and agree on the sign."}, "landing_from_above": {"height_A": -0.03, "nearest_neighbours_A": {"Se": [2.41, 2.41, 2.46], "W": [2.76, 2.76]}, "guest_hirshfeld_moment_muB": 0.07, "guest_bader_charge_e": -0.35, "largest_move_of_a_sheet_atom_A": 0.49, "cell_moment_muB": {"r²SCAN+rVV10": 1.0, "HSE06+rVV10": 1.0, "rev-vdW-DF2": 1.0, "RPBE": 1.0, "r²SCAN+rVV10 in VASP": 1.0}, "highest_filled_and_lowest_empty_level_from_the_upper_vacuum_eV": {"r²SCAN+rVV10": [-5.14, -4.76], "HSE06+rVV10": [-5.38, -4.62]}}, "landing_from_below": {"height_A": -0.44, "nearest_neighbours_A": {"Se": [2.41, 2.45, 2.45], "W": [2.82, 2.83]}, "guest_hirshfeld_moment_muB": 0.04, "guest_bader_charge_e": -0.37, "largest_move_of_a_sheet_atom_A": 0.83, "cell_moment_muB": {"r²SCAN+rVV10": 1.0, "HSE06+rVV10": 1.0, "rev-vdW-DF2": 1.0, "RPBE": 1.0, "r²SCAN+rVV10 in VASP": 1.0}, "highest_filled_and_lowest_empty_level_from_the_upper_vacuum_eV": {"r²SCAN+rVV10": [-5.16, -4.86], "HSE06+rVV10": [-5.41, -4.76]}}, "top_of_the_path": {"height_A": -0.27, "nearest_neighbours_A": {"Se": [2.41, 2.41, 2.44], "W": [3.09, 3.09, 3.17, 3.17, 3.2, 3.2]}, "guest_hirshfeld_moment_muB": 0.12, "guest_bader_charge_e": -0.35, "largest_move_of_a_sheet_atom_A": 0.71, "cell_moment_muB": {"r²SCAN+rVV10": 1.0, "HSE06+rVV10": 1.0, "rev-vdW-DF2": 1.0, "RPBE": 1.0, "r²SCAN+rVV10 in VASP": 1.0}, "highest_filled_and_lowest_empty_level_from_the_upper_vacuum_eV": {"r²SCAN+rVV10": [-5.21, -4.78], "HSE06+rVV10": [-5.45, -4.72]}, "energy_of_bending_the_sheet_alone_eV": 1.97}, "path": {"about": "From above to below, in r²SCAN+rVV10, without the finer mesh. Energies count from the landing from above, and the images' include the smearing's entropy.", "steps": [{"minimum_eV": 0.0, "height_A": -0.03, "nearest_neighbours_A": {"Se": [2.41, 2.41, 2.46], "W": [2.76, 2.76]}}, {"hop": "climbed", "top_eV": 0.13, "images_height_A": [-0.03, -0.06, -0.13, -0.27, -0.44], "images_eV": [0.0, 0.02, 0.06, 0.13, 0.0], "images_cell_moment_muB": [1.0, 1.0, 1.0, 1.0, 1.0]}, {"minimum_eV": 0.0, "height_A": -0.44, "nearest_neighbours_A": {"Se": [2.41, 2.45, 2.45], "W": [2.82, 2.83]}}], "crosses_this_far_from_the_axis_A": 0.5}, "structures": {"about": "Cartesian positions in Å, from r²SCAN+rVV10, of the guest and of 24 of the sheet's atoms about its way.", "cell": [[14.846, 8.572, 0.0], [-14.846, 8.572, 0.0], [0.0, 0.0, 17.0]], "empty": ["W 3.30 0.01 -0.01", "Se 4.90 -0.91 1.67", "Se 4.91 -0.97 -1.68", "Se -3.05 1.76 1.53", "Se -3.29 1.90 -1.81", "Se 1.18 -0.68 0.91", "W -1.62 2.91 -0.21", "Se 0.07 1.68 -1.38", "Se -1.61 4.69 1.58", "W 1.68 2.93 -0.11", "Se 3.20 1.92 1.63", "Se 3.30 1.84 -1.72", "Se 1.62 4.75 1.62", "W -1.69 -2.92 -0.11", "Se -0.06 -3.73 1.63", "Se 0.05 -3.77 -1.72", "W 1.64 -2.86 -0.01", "Se 3.24 -3.79 1.67", "Se 3.29 -3.77 -1.68", "Se -3.30 -3.78 1.62", "Se -3.30 -3.86 -1.76", "Se -4.87 -0.95 1.58", "W -3.34 -0.05 -0.21", "Se -1.42 -0.90 -1.38"], "landing_from_above": ["Ir -0.47 0.27 -0.10", "W 3.24 -0.01 0.01", "Se 4.87 -0.90 1.69", "Se 4.89 -0.97 -1.65", "Se -3.05 1.76 1.52", "Se -3.30 1.90 -1.78", "Se 1.26 -0.73 1.35", "W -1.52 2.82 -0.19", "Se 0.06 1.83 -1.85", "Se -1.58 4.64 1.56", "W 1.56 2.81 -0.15", "Se 3.16 1.91 1.62", "Se 3.27 1.81 -1.71", "Se 1.59 4.67 1.58", "W -1.66 -2.75 -0.15", "Se -0.08 -3.69 1.62", "Se 0.06 -3.74 -1.71", "W 1.63 -2.80 0.01", "Se 3.22 -3.77 1.68", "Se 3.28 -3.75 -1.65", "Se -3.24 -3.71 1.58", "Se -3.27 -3.82 -1.75", "Se -4.81 -0.95 1.56", "W -3.20 -0.09 -0.19", "Se -1.56 -0.97 -1.85"], "landing_from_below": ["Ir 0.34 -0.17 -0.36", "W 3.12 -0.02 0.04", "Se 4.86 -0.90 1.68", "Se 4.81 -0.94 -1.62", "Se -3.03 1.77 1.52", "Se -3.24 1.88 -1.77", "Se 1.42 -0.81 1.70", "W -1.48 2.80 -0.18", "Se 0.08 1.75 -1.86", "Se -1.56 4.64 1.56", "W 1.50 2.84 -0.13", "Se 3.15 1.93 1.61", "Se 3.23 1.84 -1.68", "Se 1.58 4.68 1.59", "W -1.69 -2.77 -0.13", "Se -0.08 -3.70 1.61", "Se 0.03 -3.73 -1.69", "W 1.58 -2.68 0.04", "Se 3.21 -3.76 1.67", "Se 3.22 -3.69 -1.62", "Se -3.27 -3.73 1.60", "Se -3.27 -3.82 -1.76", "Se -4.81 -0.95 1.56", "W -3.19 -0.07 -0.18", "Se -1.48 -0.95 -1.81"], "top_of_the_path": ["Ir -0.05 0.03 -0.28", "W 3.11 -0.05 0.03", "Se 4.84 -0.90 1.68", "Se 4.82 -0.96 -1.63", "Se -3.00 1.74 1.53", "Se -3.23 1.87 -1.76", "Se 1.29 -0.74 1.61", "W -1.46 2.77 -0.17", "Se 0.07 1.80 -1.90", "Se -1.56 4.63 1.56", "W 1.52 2.81 -0.14", "Se 3.14 1.91 1.60", "Se 3.23 1.80 -1.69", "Se 1.60 4.68 1.57", "W -1.68 -2.73 -0.14", "Se -0.08 -3.67 1.60", "Se 0.06 -3.70 -1.69", "W 1.59 -2.67 0.03", "Se 3.19 -3.74 1.68", "Se 3.24 -3.69 -1.63", "Se -3.25 -3.72 1.57", "Se -3.26 -3.82 -1.76", "Se -4.79 -0.96 1.56", "W -3.13 -0.11 -0.17", "Se -1.53 -0.96 -1.90"]}, "run_times": ["relaxation with r²SCAN+rVV10 in our DFT code (3 atoms): 8 s on 8 vCPUs (AMD EPYC).", "starting structures, relaxed by the learned potential PET-MAD-S 1.6 (77 atoms): 71 s on 4 vCPUs (AMD EPYC).", "r²SCAN+rVV10 relaxations in our DFT code, with searches for lower electronic states, 29 runs (77 to 78 atoms): 154 to 2,698 s each on 16 vCPUs (AMD EPYC, Intel Xeon).", "a search for resting places and paths, by the learned potential PET-MAD-S 1.6 (78 atoms): 345 s on 8 vCPUs (AMD EPYC).", "r²SCAN+rVV10 climbing elastic band in our DFT code, with a search for lower electronic states at its top (78 atoms): 4,120 s on 16 vCPUs (Intel Xeon).", "single points in our DFT code, with searches for lower electronic states, by r²SCAN+rVV10, rev-vdW-DF2, RPBE, 6 runs (1 to 78 atoms): 139 to 2,374 s each on 16 vCPUs (AMD EPYC, Intel Xeon, Intel Xeon 6975P-C).", "HSE06+rVV10 single point in our DFT code, started from r²SCAN+rVV10's, with searches for lower electronic states, 5 runs (1 to 78 atoms): 32 to 101 s each on one H200.", "single points in our DFT code, with searches for lower electronic states, by r²SCAN+rVV10 (77 atoms): 782 s on 16 vCPUs (AMD EPYC).", "r²SCAN+rVV10 relaxation of the solid metal in our DFT code (1 atoms): 9 s on 8 vCPUs (AMD EPYC)."]}